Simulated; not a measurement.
{"formula": "YScCSe", "space_group": "P-3m1", "property": "electric field gradients and quadrupole couplings", "method": {"name": "r²SCAN", "program": "dft", "known_error": "In our tests on 74 crystals, 83 quadrupole couplings of various elements lay typically 10% from the measured ones, and within 25% four times in five, though small ones can be far off."}, "notes": ["The gradients are for atoms at rest. Vzz is the tensor's principal value of largest size. A coupling is the size of eQVzz/h, for the isotope's tabulated quadrupole moment Q (Stone, IAEA, INDC(NDS)-0833, 2021). A site's number counts its element's sites in the structure's order."], "caution": "The crystal's structure or ground state is in some doubt; see the notes after the results.", "structure": {"cell": {"a": 3.641, "c": 12.774}, "sites": [["Y", "2d", "1/3", "2/3", 0.1057], ["Sc", "2d", "1/3", "2/3", 0.407], ["C", "1a", 0, 0, 0], ["C", "1b", 0, 0, 0.5], ["Se", "2d", "1/3", "2/3", 0.7356]], "relaxed_in": "r²SCAN", "starting_structure": "a calculated one from the Open Quantum Materials Database"}, "values": {"sites": {"Y": {"Vzz_1e21_V_per_m2": -0.07, "asymmetry": 0.0}, "Sc": {"Vzz_1e21_V_per_m2": 0.51, "asymmetry": 0.0, "Vzz_axis": "along c", "isotope": "45Sc", "quadrupole_coupling_size_MHz": 2.71, "highest_NQR_line_MHz": 0.58}, "C1": {"Vzz_1e21_V_per_m2": 0.5, "asymmetry": 0.0}, "C2": {"Vzz_1e21_V_per_m2": 0.13, "asymmetry": 0.0}, "Se": {"Vzz_1e21_V_per_m2": 5.34, "asymmetry": 0.0}}}, "ground_state": {"method": "r²SCAN", "program": "dft", "energy_above_hull_meV_per_atom": 41, "magnetic_order": "none"}, "notes_on_the_results": {"notes": ["At Y, C1, C2 and Se, a coarser mesh of k-points may change the gradient by up to a quarter, or by 0.04 × 10²¹ V/m² where it is small.", "The remaining notes are on the crystal's structure and ground state.", "The ground state's bands, in r²SCAN, touch or overlap only slightly, and that functional can close a real gap."]}, "run_times": {"this_property": ["r²SCAN single point with electric field gradients, 2 runs (8 atoms): 7 s (1,500 k-points) and 15 s (3,388 k-points) on 16 vCPUs (Intel Xeon)."]}}